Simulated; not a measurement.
{"formula": "Sn2SiF8", "space_group": "C2/m", "property": "band gap", "method": {"name": "HSE06, without phonons or spin–orbit coupling, but for the values that name the coupling", "program": "dft", "known_error": "In our tests on ten ionic halides to which it gave 4 to 6 eV, HSE06 was 1.1 to 2.6 eV narrower than the measured band gap."}, "notes": ["The change that spin–orbit coupling makes to the gap is from HSE06 made self-consistent with it.", "Coordinates of k are in the reciprocal axes of the conventional cell."], "structure": {"cell": {"a": 9.363, "b": 6.965, "c": 5.282, "beta": 105.7}, "sites": [["Sn", "4i", 0.3515, 0, 0.7142], ["Si", "2a", 0, 0, 0], ["F", "4i", 0.1092, 0, 0.7936], ["F", "4i", 0.402, 0, 0.1254], ["F", "8j", 0.1086, 0.1716, 0.1867]], "relaxed_in": "r²SCAN+rVV10", "starting_structure": "a calculated one from the Alexandria database"}, "values": {"band_gap_eV": 5.34, "gap_type": "direct", "valence_top_at": "zone-boundary point k = (1, 0, −0.5)", "conduction_bottom_at": "zone-boundary point k = (1, 0, −0.5)", "least_direct_gap_eV": 5.34, "band_gap_with_spin_orbit_eV": 5.31, "least_direct_gap_with_spin_orbit_eV": 5.31}, "ground_state": {"method": "r²SCAN+rVV10", "program": "dft", "energy_above_hull_meV_per_atom": 24, "band_gap_eV": 4.58, "band_gap_with_spin_orbit_eV": 4.55, "magnetic_order": "none"}, "notes_on_the_results": {"notes": ["The valence bands are as high at a point near k = (0.76, 0.27, −0.43), to within 0.01 eV."]}, "run_times": {"this_property": ["HSE06 single point with band energies, 2 runs (11 atoms): 12 s (30 k-points, bands at 2 k-points) and 15 s (36 k-points, bands at 5 k-points) on 16 vCPUs (AMD EPYC).", "HSE06+SOC single point with band energies (11 atoms, 30 k-points, bands at 2 k-points): 62 s on 16 vCPUs (AMD EPYC).", "Together these used 24 vCPU-minutes."]}}